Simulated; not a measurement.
{"formula": "Sr3Ag2Au9", "space_group": "Immm", "property": "orbital make-up of the electronic states", "method": {"name": "r²SCAN, with Löwdin's projections of the states", "program": "our DFT code", "known_error": "In our tests on 61 crystals, our DFT code and VASP agreed within 0.05 eV on a centre and 1 point on a share nine times in ten, but another choice of orbitals often changes a share by 10 to 60% of itself, and typically moves a centre by 0.1 eV, or by 0.3 for an early metal's d and 0.7 for a metal's p."}, "notes": ["Our DFT code projects the states on free atoms' orbitals, made orthogonal by Löwdin's method, and our own script averages over energy, so counts and shares are approximate.", "A shell's centre is the mean energy of the middle 80% of its filled states, over all its element's atoms, and its marks are the means around their 10% and 90% points. Its count includes its share of the bonds, so a formally empty shell has one too.", "Energies are from the Fermi level, and states are counted down to −12 eV. A shell may have gaps between its marks, so its centre is a mean and needn't be a level. Weight in a distant band can pull a mark far out, and the centre too.", "Densities of states are of both spins, and are converged to about 5%, except beside narrow peaks and in dips. Those at the Fermi level are averaged over about 0.1 eV, so beside a steep edge they take in its tail.", "The empty d shell of Sr is projected on for the shares, and not for the counts.", "The d shell of Sr is wide enough to take in part of the neighbours' states, so its weight at the Fermi level can be too high.", "These states are calculated without spin–orbit coupling, which would split Au 5d."], "caution": "Some of these results are doubtful; see the notes after them.", "structure": {"cell": {"a": 4.602, "b": 9.923, "c": 13.71}, "sites": [["Sr", "2a", 0, 0, 0], ["Sr", "4i", 0, 0, 0.2975], ["Ag", "4h", 0, 0.1854, 0.5], ["Au", "2d", 0.5, 0, 0.5], ["Au", "8l", 0, 0.2809, 0.1259], ["Au", "8l", 0, 0.3627, 0.3357]], "relaxed_in": "r²SCAN", "starting_structure": "a calculated one from the Alexandria database"}, "values": {"filled_shells": {"Ag 4d": {"electrons_per_atom": 9.9, "centre_eV": -4.64, "lower_mark_eV": -6.0, "upper_mark_eV": -3.1}, "Au 5d": {"electrons_per_atom": 9.8, "centre_eV": -4.26, "lower_mark_eV": -5.7, "upper_mark_eV": -2.7}}, "states_at_the_fermi_level_per_eV_per_atom": 0.25, "mean_states_per_eV_per_atom_in_ranges_from_the_fermi_level": {"−1.5 to 0 eV": 0.29, "−0.3 to 0 eV": 0.29, "0 to 0.3 eV": 0.24, "0 to 1.5 eV": 0.36}, "shares_at_the_fermi_level_percent": {"Sr 4d": 24, "Au 5d": 13, "Ag 4d": 2, "the rest": 61}, "states_at_the_fermi_level_per_eV_per_atom_of_its_element": {"Sr 4d": 0.28, "Ag 4d": 0.035, "Au 5d": 0.051}}, "ground_state": {"method": "r²SCAN", "program": "our DFT code", "energy_above_hull_meV_per_atom": 11, "magnetic_order": "none"}, "notes_on_the_results": {"notes": ["Within 1.5 eV of the Fermi level the density of states, per eV and atom and averaged over about 0.1 eV, is highest (0.46) at +0.95 eV. Within 1.5 eV of the Fermi level it is lowest (0.23) at the lower end of that range.", "The rest of the states lies in shells that aren't named, such as most elements' outer s, or in no orbital, as between the atoms. At the Fermi level it is so large that the named shells are a poor description. Most metals' empty p shells aren't projected on, so their neighbours' counts and shares take in part of that weight."]}, "run_times": {"this_property": ["Our DFT code, r²SCAN single point with density of states, 2 runs (14 atoms, 9×9×9 k-mesh, 16×16×16 k-mesh for the density of states): 93 s to 3.4 min each on 16 vCPUs.", "Of these, the runs added for the analysis of the shells (methods run: r²SCAN) used 54 vCPU-minutes.", "Of these, the runs added for the analysis of the Fermi level (methods run: r²SCAN) used 25 vCPU-minutes.", "A calculation may also rest on runs that weren't added for it."]}}